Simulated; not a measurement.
{"formula": "LiTa3O8", "space_group": "C2/c", "property": "Seebeck coefficient against doping and temperature", "of": {"carriers": "holes"}, "method": {"name": "Boltzmann equation at a constant relaxation time, on r²SCAN's bands with spin–orbit coupling", "program": "The DFT code and BoltzTraP2 26.3.1", "known_error": "In our only tests with gaps over 1 eV in r²SCAN, on three oxides and TiCoSb, whose gaps reach 2.2 eV, it fell short of all 14 measured coefficients, typically by a third."}, "notes": ["BoltzTraP2 interpolated the bands from 165 k-points that symmetry leaves distinct, and misses further points near the edges by about 2 meV.", "Each mass is that of one parabolic band with as many holes and the same conductivity or Seebeck coefficient.", "The values without an axis are for grains of all orientations side by side. In so low a symmetry the axes are the conductivity's principal ones, which are found anew at each doping and temperature.", "While one sign of carrier conducts, the coefficient depends on how the relaxation time changes with energy, and not on its length. The second set of values has scattering in proportion to the density of states, which in doped crystals missed measurements by more, nearly always falling short, and sometimes had the wrong sign.", "Doping only moves the Fermi level in the static crystal's bands, which is crude at 10²¹ per cm³. Phonon drag and polarons are left out, and whether the crystal can be so doped or so heated isn't calculated.", "The remaining notes are on the crystal's structure and ground state.", "In a wide-gap oxide of Ti, V, Nb, Ta, Mo or W, the gap in r²SCAN is typically 0 to 15% below the measured edge of absorption, by our tests."], "caution": "Some of these results are doubtful; see the notes after them.", "values": {"net_doping_per_cm3": [1e+18, 1e+19, 1e+20, 1e+21], "seebeck_coefficient_microvolt_per_K": {"300 K": [636, 438, 248, 100], "600 K": [749, 551, 354, 172], "900 K": [808, 610, 412, 221]}, "seebeck_coefficient_with_scattering_by_density_of_states_microvolt_per_K": {"300 K": [563, 365, 173, 16], "600 K": [667, 469, 272, 88], "900 K": [732, 533, 336, 144]}, "seebeck_coefficient_by_axis_microvolt_per_K": {"best conducting": {"300 K": [615, 418, 226, 76], "600 K": [729, 531, 335, 157], "900 K": [796, 597, 400, 211]}, "second": {"300 K": [667, 470, 280, 128], "600 K": [775, 577, 380, 191], "900 K": [821, 623, 425, 228]}, "third": {"300 K": [688, 490, 296, 116], "600 K": [768, 569, 372, 178], "900 K": [821, 623, 425, 231]}}, "conductivity_over_relaxation_time_1e18_per_ohm_m_s": {"300 K": [0.011, 0.11, 1.1, 7.4], "600 K": [0.0063, 0.063, 0.61, 5.0], "900 K": [0.004, 0.04, 0.4, 3.5]}, "conductivity_over_relaxation_time_by_axis_1e18_per_ohm_m_s": {"best conducting": {"300 K": [0.022, 0.22, 2.0, 11], "600 K": [0.01, 0.1, 0.99, 7.5], "900 K": [0.0061, 0.061, 0.6, 5.2]}, "second": {"300 K": [0.0077, 0.077, 0.75, 6.7], "600 K": [0.0055, 0.055, 0.54, 4.8], "900 K": [0.0039, 0.038, 0.38, 3.5]}, "third": {"300 K": [0.0043, 0.043, 0.44, 4.3], "600 K": [0.0032, 0.032, 0.31, 2.8], "900 K": [0.0022, 0.022, 0.22, 2.0]}}, "fermi_level_below_the_valence_band_top_eV": {"300 K": [-0.13, -0.07, -0.01, 0.08], "600 K": [-0.34, -0.22, -0.1, 0.03], "900 K": [-0.57, -0.4, -0.22, -0.03]}, "conductivity_mass_in_electron_masses": {"300 K": [2.5, 2.5, 2.6, 3.8], "600 K": [4.5, 4.5, 4.6, 5.6], "900 K": [7.0, 7.0, 7.1, 7.9]}, "seebeck_mass_in_electron_masses": {"300 K": [3.0, 3.0, 3.1, 3.6], "600 K": [3.6, 3.6, 3.6, 3.7], "900 K": [3.8, 3.8, 3.8, 3.8]}, "highest_power_factor_over_relaxation_time_1e10_W_per_m_K2_s": {"300 K": 8.4, "600 K": 15, "900 K": 17}, "doping_at_that_power_factor_per_cm3": {"300 K": 4e+20, "600 K": 9e+20, "900 K": 1e+21}, "seebeck_coefficient_at_that_power_factor_microvolt_per_K": {"300 K": 148, "600 K": 178, "900 K": 221}, "gap_of_these_bands_eV": 3.9}, "structure": {"cell": {"a": 9.429, "b": 11.564, "c": 5.044, "beta": 90.94}, "sites": [["Li", "4e", 0, 0.1572, 0.25], ["Ta", "4e", 0, 0.6692, 0.25], ["Ta", "8f", 0.2406, 0.0868, 0.7463], ["O", "8f", 0.1167, 0.197, 0.6048], ["O", "8f", 0.1165, 0.3219, 0.0754], ["O", "8f", 0.1325, 0.4366, 0.5818], ["O", "8f", 0.1461, 0.0491, 0.064]], "relaxed_in": "r²SCAN", "starting_structure": "a calculated one from the Materials Project"}, "ground_state": {"method": "r²SCAN", "program": "dft", "energy_above_hull_meV_per_atom": 0, "magnetic_order": "none"}, "notes_on_the_results": {"notes": ["The bands have a gap of 3.90 eV, against a gap of 3.93 eV without spin–orbit coupling.", "Within 0.3 eV of their top, the valence bands have maxima at Γ (one valley), at a point near k = (0.54, 0, 0.08) (2 valleys, 0.06 eV lower), at Γ (one valley, 0.09 eV lower), at a point near k = (0.58, 0, 0.38) (2 valleys, 0.25 eV lower) and further off at other points. Here k is in the reciprocal axes of the conventional cell. Valleys with a barrier of under 15 meV between them count as one.", "The highest power factor is sought among the dopings of 10¹⁷ to 10²¹ per cm³ that give the coefficient the carriers' own sign, and leave the Fermi level within 0.5 eV of the gap. At 900 K it is still rising at one of those limits.", "The remaining notes are on the crystal's structure and ground state.", "Learned potentials relaxed some other structures of this formula and put them higher, and DFT didn't calculate them, so one may still be lower."]}, "run_times": {"this_property": ["r²SCAN+SOC single point with band energies, 3 runs (24 atoms, 36 k-points): from 61 s (bands at 12 k-points) to 6.9 min (bands at 141 k-points) on 16 vCPUs, summing to 9.8 min.", "BoltzTraP2, band interpolation and Boltzmann transport (24 atoms, 21 bands, 165 irreducible k-points): 6 s on 4 vCPUs (Intel Xeon).", "BoltzTraP2, band interpolation and search for valleys (24 atoms, 21 bands, 165 irreducible k-points): 2 s on 4 vCPUs (Intel Xeon).", "Together these used 2.6 vCPU-hours."]}}